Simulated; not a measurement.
{"formula": "NaCa2LaSe4", "space_group": "P2/m", "property": "electric field gradients and quadrupole couplings", "method": {"name": "r²SCAN+rVV10", "program": "dft", "known_error": "In our tests on 74 crystals, 83 quadrupole couplings of various elements lay typically 10% from the measured ones, and within 25% four times in five, though small ones can be far off."}, "notes": ["The gradients are for atoms at rest. Vzz is the tensor's principal value of largest size. A coupling is the size of eQVzz/h, for the isotope's tabulated quadrupole moment Q (Stone, IAEA, INDC(NDS)-0833, 2021). A site's number counts its element's sites in the structure's order.", "The remaining notes are on the crystal's structure and ground state.", "The gap in r²SCAN+rVV10 is typically 20 to 30% too narrow, by our tests."], "values": {"sites": {"Na": {"Vzz_1e21_V_per_m2": 0.041, "asymmetry": 0.78, "Vzz_axis": "at 16° to its shortest bond (to Se)", "isotope": "23Na", "quadrupole_coupling_size_MHz": 0.102, "highest_NQR_line_MHz": 0.056}, "Ca1": {"Vzz_1e21_V_per_m2": -1.11, "asymmetry": 0.07, "isotope": "43Ca", "quadrupole_coupling_size_MHz": 1.1, "highest_NQR_line_MHz": 0.235}, "Ca2": {"Vzz_1e21_V_per_m2": 0.47, "asymmetry": 0.69, "isotope": "43Ca", "quadrupole_coupling_size_MHz": 0.46, "highest_NQR_line_MHz": 0.094}, "La": {"Vzz_1e21_V_per_m2": -5.65, "asymmetry": 0.05, "isotope": "139La", "quadrupole_coupling_size_MHz": 28.1, "highest_NQR_line_MHz": 6.03}, "Se1": {"Vzz_1e21_V_per_m2": -2.85, "asymmetry": 0.09}, "Se2": {"Vzz_1e21_V_per_m2": -0.37, "asymmetry": 0.31}}}, "structure": {"cell": {"a": 7.251, "b": 4.26, "c": 7.315, "beta": 108.8}, "sites": [["Na", "1a", 0, 0, 0], ["Ca", "1f", 0, 0.5, 0.5], ["Ca", "1g", 0.5, 0, 0.5], ["La", "1e", 0.5, 0.5, 0], ["Se", "2m", 0.2484, 0, 0.7461], ["Se", "2n", 0.2566, 0.5, 0.2578]], "relaxed_in": "r²SCAN+rVV10", "starting_structure": "a calculated one from the Alexandria database"}, "ground_state": {"method": "r²SCAN+rVV10", "program": "dft", "energy_above_hull_meV_per_atom": 21, "magnetic_order": "none"}, "run_times": {"this_property": ["r²SCAN+rVV10 single point with electric field gradients (8 atoms, 180 k-points): 33 s on 4 vCPUs (Intel Xeon)."]}}